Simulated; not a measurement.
{"formula": "SrNiPdAs2", "space_group": "I-4m2", "property": "Bader charges", "method": {"name": "r²SCAN, with Bader's analysis of the density", "program": "our DFT code", "known_error": "In our tests on over 100 crystals, our DFT code's and VASP's mean charges of an element differed by 0.01 e in the median, and by about 0.3 e at most, in perchlorates, where our DFT code's match a calculation with all the electrons."}, "notes": ["A Bader charge is not an oxidation state: in a salt it's usually smaller, and in an alloy it also counts how the atoms share the space.", "Our own script averages the atoms' charges, and gives any maximum of the density on a bond between two like atoms of a non-metal or metalloid to those atoms.", "Electrons between the atoms, as in an electride, count as an atom's unless the density has a maximum there."], "structure": {"cell": {"a": 4.284, "c": 10.262}, "sites": [["Sr", "2a", 0, 0, 0], ["Ni", "2c", 0, 0.5, 0.25], ["Pd", "2d", 0, 0.5, 0.75], ["As", "4e", 0, 0, 0.3694]], "relaxed_in": "r²SCAN", "starting_structure": "a calculated one from the Alexandria database"}, "values": {"mean_charges_e": {"Sr": 1.41, "Ni": 0.02, "Pd": -0.39, "As": -0.52}, "mean_basin_volumes_Å3": {"Sr": 17.9, "Ni": 14.4, "Pd": 18.9, "As": 21.5}}, "ground_state": {"method": "r²SCAN", "program": "our DFT code", "energy_above_hull_meV_per_atom": 54, "magnetic_order": "none"}, "run_times": {"this_property": ["Our DFT code, r²SCAN single point with Bader charges (5 atoms, 972 k-points): 36 s on 4 vCPUs (Intel Xeon)."]}}